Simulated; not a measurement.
{"formula": "NiS2O6F2", "space_group": "P-3", "property": "one free layer's structure and bands, and the energy to peel it off the crystal", "method": {"name": "r²SCAN+U+rVV10 (U = 2.4 eV on Ni), with HSE06 for the gap that is marked so", "program": "dft", "known_error": "Layers with moments or a Hubbard U are all but untested against measurement, and in our tests of r²SCAN+rVV10 on others its exfoliation energies lay within the wide scatter of measurements for three crystals and 35% under the one measurement for a fourth, the gaps of 11 monolayers were on average a fifth narrower than tunnelling spectra give on a substrate (which itself narrows them), and the ionisation energies of three dichalcogenides were within 0.15 eV of the usual values on a substrate, so that with the narrow gaps their affinities came out 0.4 to 0.6 eV too large, while wide-gap BN's ionisation energy was 1.5 eV too small. Those tests were all without HSE06."}, "notes": ["Here k is in the reciprocal vectors of the layer's cell.", "The layer's gap and levels depend on the Hubbard U, and on the program: in our tests on three such layers, two programs' gaps differed by 0.03 to 0.5 eV.", "The layer's values leave out spin–orbit coupling.", "The free layer keeps the order of spins that it has within the crystal, and no other was tried.", "The shortest contact between the crystal's layers is F–F.", "The layer was relaxed with about 14 Å of vacuum between its images, keeping its symmetry, and wasn't tested for distortions or unstable vibrations. Its cell is converged to about 0.3% by its stress, with any steps made between relaxations in fixed cells.", "The space group and the ground state are the bulk crystal's, as are the sizes of the errors in the later notes, though their warnings about the method hold for the layer too.", "The remaining notes are on the crystal's structure and ground state.", "In our tests on oxides of divalent Mn or Ni, the gap in r²SCAN with a U was mostly too narrow, by up to 1.8 eV.", "r²SCAN+U+rVV10 can choose the wrong magnetic order, or give one to a crystal that really has none."], "caution": "Some of these results are doubtful; see the notes after them.", "values": {"exfoliation_energy_meV_per_Å2": 12.6, "exfoliation_energy_meV_per_atom": 24, "layer_band_gap_eV": 4.59, "layer_gap_is_direct": false, "layer_least_direct_gap_within_one_spin_eV": 4.95, "layer_valence_top_at": "M", "layer_conduction_bottom_at": "a point near k = (0.25, 0.07)", "layer_band_gap_hse06_eV": 5.93, "layer_ionisation_energy_eV": 8.09, "layer_electron_affinity_eV": 3.5, "layer_magnetic_order": "ferromagnetic", "layer_net_moment_μB_per_formula_unit": 2.0, "layer_thickness_between_outermost_nuclei_Å": 6.2, "layer_strain_when_freed_percent": -0.3, "layer_spacing_in_the_crystal_Å": 6.68, "shortest_contact_between_layers_Å": 2.87}, "structure": {"free_layer": {"layer_group_in_its_standard_setting": "p-3", "cell": {"a": 4.874, "b": 4.874, "gamma": 120.0}, "columns": ["element", "x", "y", "height_Å", "moment_within_its_sphere_μB"], "atoms": [["Ni", 0.0, 0.0, 0.0, 1.75], ["S", 0.3333, 0.6667, -1.545, 0.01], ["S", 0.6667, 0.3333, 1.545, 0.01], ["O", 0.06, 0.3645, -1.209, 0.02], ["O", 0.3045, 0.94, -1.209, 0.02], ["O", 0.6355, 0.6955, -1.209, 0.02], ["O", 0.3645, 0.3045, 1.209, 0.02], ["O", 0.6955, 0.06, 1.209, 0.02], ["O", 0.94, 0.6355, 1.209, 0.02], ["F", 0.3333, 0.6667, -3.1, 0.01], ["F", 0.6667, 0.3333, 3.1, 0.01]], "relaxed_in": "r²SCAN+U+rVV10 (U = 2.4 eV on Ni)"}, "bulk_crystal": {"cell": {"a": 4.89, "c": 6.679}, "sites": [["Ni", "1a", 0, 0, 0], ["S", "2d", "1/3", "2/3", 0.2304], ["O", "6g", 0.0622, 0.3645, 0.1803], ["F", "2d", "1/3", "2/3", 0.4634]], "relaxed_in": "r²SCAN+U+rVV10 (U = 2.4 eV on Ni)", "starting_structure": "a calculated one from the Alexandria database"}}, "ground_state": {"method": "r²SCAN+U+rVV10", "program": "dft", "energy_above_hull_meV_per_atom": 0, "magnetic_order": "ferromagnetic", "kind_of_order_is_decided_in_this_method": false}, "notes_on_the_results": {"notes": ["The edges of the layer's gap belong to opposite spins.", "Where the edges lie is less sure than the gap, since other valleys may come close.", "In HSE06, by the DFT code, at the same positions and without spin–orbit coupling, the layer's gap is 5.93 eV. The crystal's gap in HSE06 is 5.92 eV.", "The remaining notes are on the crystal's structure and ground state.", "The magnetic order is undecided, since the lowest states are too close to rank with confidence."]}, "run_times": {"this_property": ["r²SCAN+U+rVV10 single point, 6 runs (11 atoms, spin-polarised): from 10 s (25 k-points, cell with vacuum) to 19 s (100 k-points) on 4 vCPUs (AMD EPYC), summing to 79 s.", "r²SCAN+U+rVV10 single point (11 atoms, 100 k-points, spin-polarised): 11 s on 16 vCPUs (AMD EPYC).", "r²SCAN+U+rVV10 relaxation in a fixed cell, 3 runs (11 atoms, 25 k-points, spin-polarised, cell with vacuum): from 8 s (5 steps) to 11 s (6 steps) on 16 vCPUs (AMD EPYC), summing to 29 s.", "r²SCAN+U+rVV10 single point with band energies, 2 runs (11 atoms, 25 k-points, spin-polarised, cell with vacuum): 12 s (bands at 36 k-points) and 18 s (bands at 83 k-points) on 16 vCPUs (AMD EPYC).", "HSE06 single point with band energies, 2 runs (11 atoms, bands at 2 k-points, spin-polarised): 18 s (36 k-points) and 36 s (16 k-points, cell with vacuum) on 16 vCPUs (AMD EPYC).", "Together these used 38 vCPU-minutes."]}}